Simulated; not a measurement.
{"material": "amorphous Ca₇₀Zr₂₀Mg₁₀", "nominal_atomic_percent": {"Ca": 70.0, "Mg": 10.0, "Zr": 20.0}, "how_its_cells_were_made": "The learned potential PET-MAD-S 1.6 cooled 6 melts of about 100 atoms (starting temperature 1700 to 2000 K) at 18 to 22 K/ps, with its pressure corrected to DFT's, to 45% of their starting temperature, and then to 300 K in a few ps. VASP, in r²SCAN at one k-point, without spin, then relaxed each glass's atoms and volume at 0 K. So fast a quench leaves more disorder than a real glass has, and the composition may really crystallise or unmix.", "caution": "Some of these results are doubtful; see the notes after them.", "cell": "Number 3 of 6. One cell's values scatter about the glass's.", "atoms_in_the_cell": {"Ca": 70, "Mg": 10, "Zr": 20}, "structure": {"method": "A learned potential's quench, relaxed in r²SCAN by VASP.", "cubic_cell_side_angstrom": 15.5, "positions_angstrom": {"Ca": [[11.62, 4.07, 12.81], [12.44, 0.03, 14.59], [5.33, 11.79, 8.77], [6.2, 4.45, 9.49], [14.78, 12.95, 0.78], [6.74, 14.38, 6.24], [3.63, 13.87, 11.37], [11.31, 12.93, 10.24], [14.84, 11.9, 4.63], [13.93, 10.06, 11.07], [5.78, 0.11, 13.93], [9.38, 2.11, 0.06], [12.97, 6.06, 2.81], [8.73, 0.12, 3.34], [10.26, 5.77, 0.4], [2.71, 5.55, 9.34], [9.65, 0.5, 12.11], [2.02, 11.52, 13.64], [15.08, 7.22, 8.33], [3.16, 7.25, 3.88], [3.3, 8.27, 15.13], [3.29, 2.98, 14.28], [1.19, 11.99, 8.71], [8.35, 6.61, 12.19], [9.71, 3.69, 9.74], [11.81, 7.87, 13.44], [3.53, 12.37, 5.29], [14.73, 13.62, 12.26], [15.17, 8.12, 4.78], [3.32, 2.22, 10.56], [14.76, 5.97, 11.7], [7.1, 3.27, 12.89], [5.3, 12.08, 15.24], [0.7, 0.04, 9.68], [2.16, 8.84, 11.11], [9.21, 10.23, 7.47], [9.23, 8.04, 3.42], [2.04, 10.72, 2.12], [5.69, 9.25, 2.1], [6.56, 0.63, 9.74], [12.92, 1.45, 10.25], [5.66, 9.71, 12.61], [11.87, 6.85, 6.08], [11.54, 13.11, 2.28], [5.01, 14.59, 2.32], [10.01, 3.74, 3.61], [6.52, 6.21, 0.1], [10.73, 13.09, 5.71], [11.29, 7.35, 9.72], [7.48, 12.97, 11.79], [15.22, 2.48, 13.32], [8.03, 2.64, 6.55], [6.09, 9.24, 5.69], [8.03, 11.78, 3.34], [4.44, 5.99, 12.48], [8.7, 9.68, 15.25], [13.56, 14.06, 7.57], [8.77, 13.81, 15.38], [8.43, 6.34, 7.07], [2.72, 8.84, 7.22], [13.02, 10.31, 7.59], [12.67, 9.39, 1.48], [10.09, 0.25, 8.15], [2.05, 15.04, 14.96], [6.5, 5.41, 3.84], [15.18, 8.87, 14.37], [5.87, 2.69, 1.26], [11.75, 11.74, 13.9], [5.99, 8.13, 9.34], [9.36, 9.98, 11.29]], "Mg": [[6.01, 1.87, 4.28], [0.62, 7.12, 1.54], [12.88, 4.62, 9.04], [1.4, 5.74, 14.22], [3.3, 5.12, 1.32], [11.47, 3.48, 6.69], [11.67, 10.06, 4.58], [0.07, 3.56, 9.12], [14.15, 1.62, 6.88], [4.87, 5.97, 6.68]], "Zr": [[0.38, 3.74, 1.02], [13.44, 2.93, 3.68], [1.95, 4.75, 6.34], [3.68, 15.21, 7.87], [13.99, 5.63, 15.21], [11.82, 1.09, 2.24], [3.45, 0.6, 5.02], [11.63, 0.85, 5.18], [14.47, 4.57, 6.19], [1.08, 14.72, 6.08], [3.45, 3.6, 4.14], [1.36, 14.69, 3.16], [0.66, 2.01, 4.47], [14.96, 1.02, 1.56], [13.96, 15.15, 3.92], [0.58, 4.88, 3.73], [12.91, 3.24, 0.52], [2.52, 1.7, 2.06], [1.77, 1.86, 7.29], [4.48, 2.85, 7.01]]}}, "density": {"method": "The volume that VASP's r²SCAN gave after the learned potential's quench.", "known_error": "Against 31 measured amorphous metals it was 3% high on average, and its root-mean-square error in a change was 9%.", "g_per_cm3": 2.17}, "resistivity": {"method": "Calculated by the Kubo–Greenwood formula, in r²SCAN without spin, by our plane-wave PAW DFT code, at 500 eV on a shifted 3×3×3 mesh. The formula's delta function is broadened to a half-width of 0.1 eV at 1/e of its height. The conductivity is averaged over the axes. The structure is VASP's relaxed one, with no thermal motion, so the temperature enters only by the Fermi function. Spin–orbit coupling, localisation beyond the cell, and a real sample's impurities, voids and surfaces are left out.", "known_error": "It narrowly missed our bar on 93 measured amorphous metals with under 40% of Mn, Fe and Co. It was about 10% low on average, and the root-mean-square error of the logarithm was 26% (32% among films), against 53% for one constant. By a split made afterwards, the 71 that are based on transition metals give 21% against 28%, with 83% of clearly different pairs in the right order, where our bar is 85%. All ten that measure over 300 µΩ cm came out at 0.4 to 0.7 of that. Only one of the 93 held nitrogen, and none was a boride or phosphide of an early transition metal.", "cautions": ["Some of these results are doubtful; see the notes after them."], "at_300_k_microohm_cm": 109.0, "at_other_broadenings_microohm_cm": {"0.05 eV": 105.0, "0.2 eV": 117.0, "0.4 eV": 150.0}, "notes_on_the_results": {"cautions": ["In this cell, the program found no broadening at which the conductivity is level at 300 K.", "Among the checked alloys that were calculated at 100 to 200 µΩ cm, one constant did as well as this method (22%), so a small difference from another such alloy may not be real."]}}, "density_of_states": {"method": "Our sums over the same levels, in r²SCAN without spin, by our plane-wave PAW DFT code, each broadened by exp(−x²/s²) with s = 0.15 eV, and counting both spins.", "known_error": "It wasn't checked against measurements. A measured Sommerfeld coefficient is larger than the bare one, by the electrons' coupling to vibrations and spins.", "at_the_fermi_level_per_ev_and_atom": 1.1}, "notes_on_the_results": {"caution": ["Some or all of this alloy's cells have partly unmixed, into domains about as wide as a cell. So the values can depend on the cell's size, and needn't be a uniform glass's."]}, "run_times": ["r²SCAN ground state and Kubo–Greenwood sums in our DFT code (100 atoms): 636 s on 16 vCPUs (AMD EPYC)."]}